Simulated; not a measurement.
{"material": "amorphous In₇₁Zn₂₉ oxide", "family": "amorphous oxide semiconductors", "design": {"base": "In", "second": "Zn", "second_percent": 29, "third": null, "third_percent": 0, "fourth": null, "fourth_percent": 0}, "nominal_atomic_percent": {"In": 30.15, "O": 57.54, "Zn": 12.31}, "method": "The learned potential PET-MAD-S 1.6 cooled 6 melts of about 99 atoms (starting temperature 3100 to 3400 K) at 68 to 210 K/ps, with its pressure corrected to DFT's, to 45% of their starting temperature, and then to 300 K in a few ps. r²SCAN+rVV10 then relaxed each glass's atoms and volume at 0 K. Springs kept the hot anions from pairing. So fast a quench leaves more disorder than a real glass has, and the composition may really crystallise or unmix. VASP then calculated the cells in r²SCAN+rVV10 at one k-point, without spin. A cell counts as relaxed if no force is over 0.15 eV/Å. A learned potential proposes how the ions follow a strain or a field, and directions in which it slides are pinned. That can leave one cell's modulus a fifth too high. The moduli are Voigt's averages, an upper bound. Neighbours are counted within 1.32 times the cation's usual distance to its three nearest anions, and their means are over the cations. The mean bond length averages each kind of bond's median. The formation energy is from the elements' crystals and molecules, whose runs had their own cutoff and k-meshes, with no correction. The electrons' responses are plain r²SCAN's. ε∞ is from our DFT code, by perturbation theory on a 3×3×3 mesh, with the cells as VASP had relaxed them. The ions' part of κ is VASP's, with Born charges from a finite field at one k-point. The spectrum is VASP's, of independent electrons on a 3×3×3 mesh, with the empty bands raised by HSE06's shift. Tauc's line is fitted where α is 30,000 to 200,000 per cm, and no gap is given where it ends well below the cells' lowest transitions. The index is at 633 nm, from our DFT code's ε∞, with that spectrum's dispersion.", "check_against_measurements": {"summary": "Against measurements on dense films and bulk glasses of oxides and oxynitrides, this method's mean error, and its root-mean-square error in a change, were: density 1% low and 5% (45 cases); Young's modulus 18% low and 21% (29 cases); index 1% high and 3% (34 cases); dielectric constant κ 3% low and 37% (76 cases); Tauc gap 13% low and 23% (31 cases, and 1 with no value). Over amorphous materials of all sorts, they were 1% high and 2% for 50 bond lengths, and 1% high and 13% for 53 coordination numbers. No formation energy or thermal conductivity was compared. Those cases had ε∞ from VASP's finite field at one k-point, so the index and κ with our DFT code's ε∞ haven't been compared with measurements.", "properties": {"density": {"bar": "met", "least_change_taken_as_resolved": "12%"}, "Young's modulus": {"bar": "missed, with an error in a change of 21% (23% among films), against a bar of 11% and 64% for predicting no change", "least_change_taken_as_resolved": "26%"}, "refractive index": {"bar": "missed, with an error in a change of 4.1% among films, against a bar of 3.5% and 19% for predicting no change", "least_change_taken_as_resolved": "7%"}, "dielectric constant κ": {"bar": "missed, with an error in a change of 37% (45% among films), against a bar of 15% and 90% for predicting no change", "least_change_taken_as_resolved": "57%"}, "mean bond length": {"bar": "missed, with an error in a change of 2.7% among films, against a bar of 2% and 22% for predicting no change", "least_change_taken_as_resolved": "4%"}, "mean coordination number": {"bar": "missed, with an error in a change of 13% (15% among films), against a bar of 10% and 69% for predicting no change", "least_change_taken_as_resolved": "17%"}}}, "density_g_per_cm3": {"mean": 6.618, "standard_error": 0.028, "cells": 6}, "youngs_modulus_gpa": {"mean": 104.067, "standard_error": 4.005, "cells": 6}, "refractive_index": {"mean": 2.229, "standard_error": 0.008, "cells": 4}, "static_dielectric_constant": {"mean": 15.835, "standard_error": 0.193, "cells": 4}, "mean_coordination": {"mean": 5.245, "standard_error": 0.025, "cells": 6}, "mean_bond_length_angstrom": {"mean": 2.119, "standard_error": 0.004, "cells": 6}, "formation_energy_ev_per_atom": {"mean": -1.717, "standard_error": 0.004, "cells": 6}, "reuss_lower_bound_on_youngs_modulus_gpa": 84.318, "neighbours": {"In": {"O": {"number": 5.617, "median_distance_angstrom": 2.159}}, "O": {"In": {"number": 2.948, "median_distance_angstrom": 2.159}, "Zn": {"number": 0.921, "median_distance_angstrom": 1.991}}, "Zn": {"O": {"number": 4.329, "median_distance_angstrom": 1.991}}}, "notes_on_the_results": {"remarks": ["2 of the 6 melts showed Bragg peaks at first, and ended amorphous only when cooled again, faster.", "HSE06's highest filled and lowest empty levels at Γ, which may be a defect's, lie 2.02, 1.98, 2.04, 2.13 eV apart in the cells. It puts the six levels on each side of the gap 1.13 eV further apart, on average, than r²SCAN does.", "No Tauc gap is given, since the fitted line ends below the cells' lowest transitions.", "The cells' own indices are 2.223, 2.247, 2.238, 2.211, and those cells' mean density is 6.640 g/cm³."]}, "run_times": ["melt and quench on the learned potential PET-MAD-S 1.6, 5 runs (99 atoms): 2,099 to 6,553 s each on 16 vCPUs (AMD EPYC, Intel Xeon).", "r²SCAN response to a field in our DFT code, 4 runs (99 to 101 atoms): 30 to 31 s each on one H100."]}